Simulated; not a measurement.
{"formula": "Ba4CaZr5O15", "space_group": "P4/m", "property": "band gap under pressure", "method": {"name": "r²SCAN, from cells of slightly less and more volume with the shape and atoms relaxed, at 0 K", "program": "dft", "known_error": "In our tests of r²SCAN on nine mostly stiff crystals without moments, the gap's dE/d ln V was on average 1.0 eV from the measured one and its dE/dP 7 meV per GPa, though a soft crystal's error per GPa can be many times that."}, "notes": ["The remaining notes are on the crystal's structure and ground state.", "The gap in r²SCAN is typically 20 to 30% too narrow, by our tests."], "caution": "Some of these results are doubtful; see the notes after them.", "values": {"gap_slope_with_pressure_meV_per_GPa": 14.9, "gap_slope_with_log_volume_eV": -2.45, "least_direct_gap_slope_with_log_volume_eV": null, "hydrostatic_bulk_modulus_GPa": 164}, "structure": {"cell": {"a": 9.359, "c": 4.188}, "sites": [["Ba", "4j", 0.1992, 0.3987, 0], ["Ca", "1a", 0, 0, 0], ["Zr", "1d", 0.5, 0.5, 0.5], ["Zr", "4k", 0.0988, 0.7034, 0.5], ["O", "1c", 0.5, 0.5, 0], ["O", "2f", 0, 0.5, 0.5], ["O", "4j", 0.0969, 0.7086, 0], ["O", "4k", 0.0977, 0.1955, 0.5], ["O", "4k", 0.3007, 0.6035, 0.5]], "relaxed_in": "r²SCAN", "starting_structure": "a calculated one from the Materials Project"}, "ground_state": {"method": "r²SCAN", "program": "dft", "energy_above_hull_meV_per_atom": 40, "band_gap_eV": 3.76, "magnetic_order": "none"}, "notes_on_the_results": {"notes": ["With 2% less and more volume (steps of 0.02 in ln V), and the shape and atoms relaxed, the pressure changes by +3.42 and −3.14 GPa, which is a bulk modulus of 164 GPa. Each 1% of volume changes a by 0.33% and c by 0.34%.", "The r²SCAN gap changes by +48 meV when squeezed and by −50 meV when stretched, so dE/d ln V is −2.45 eV and dE/dP is 14.9 meV per GPa.", "The least direct gap is given no slope, since the cell folds the bands of a smaller one.", "Its elastic constants didn't settle whether the structure is mechanically stable, and these results are for it with its symmetry kept.", "The remaining notes are on the crystal's structure and ground state.", "Another structure of this formula, one from the Materials Project in space group I-42m, lies 11 meV per atom below the crystal."]}, "run_times": {"this_property": ["r²SCAN relaxation in a fixed cell, 5 runs (25 atoms, 108 k-points): from 13 s (1 step) to 42 s (4 steps) on 16 vCPUs (Intel Xeon), summing to 2.2 min.", "r²SCAN single point with band energies, 3 runs (25 atoms, 24 k-points): from 10 s to 14 s (both of those: bands at 51 k-points) on 16 vCPUs, summing to 38 s.", "Together these used 46 vCPU-minutes."]}}